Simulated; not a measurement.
{"formula": "GdSnO", "space_group": "P4/nmm", "property": "magnetic moments under pressure", "method": {"name": "r²SCAN, from cells of slightly less and more volume with the shape and atoms relaxed, at 0 K", "program": "dft", "known_error": "In our tests of r²SCAN on three strongly magnetic metals, the net moment's fall with pressure was within 12% of the measured one in two of them, but three times too small in YFe₂, and in 29 crystals whose d ln m/d ln V was 1 or more, another meta-GGA found no magnetic order in half, and typically differed by a factor of two in the rest."}, "notes": ["The values leave out spin–orbit coupling.", "The remaining notes are on the crystal's structure and ground state.", "Without a U, r²SCAN can turn an insulating oxide or halide with moments into a metal.", "r²SCAN can choose the wrong magnetic order in a metal."], "structure": {"origin_choice": 2, "cell": {"a": 3.979, "c": 7.918}, "sites": [["Gd", "2c", 0.25, 0.25, 0.1391], ["Sn", "2c", 0.25, 0.25, 0.5768], ["O", "2a", 0.75, 0.25, 0]], "relaxed_in": "r²SCAN", "starting_structure": "a guess, made by putting other elements into another crystal's structure, and relaxing or resizing it with learned potentials"}, "values": {"log_moment_slope_with_log_volume": 0.02, "hydrostatic_bulk_modulus_GPa": 75.3}, "ground_state": {"method": "r²SCAN", "program": "dft", "energy_above_hull_meV_per_atom": 0, "magnetic_order": "antiferromagnetic"}, "notes_on_the_results": {"notes": ["With 2% less and more volume (steps of 0.02 in ln V), and the shape and atoms relaxed, in the same magnetic order, the pressure changes by +1.58 and −1.44 GPa, which is a bulk modulus of 75.3 GPa. Each 1% of volume changes a by 0.32% and c by 0.37%.", "The integral of the spin density's size, which is 2.38 μB per atom, changes by −0.03% when squeezed and by +0.03% when stretched, so d ln m/d ln V is 0.02."]}, "run_times": {"this_property": ["r²SCAN relaxation in a fixed cell, 5 runs (6 atoms, 810 k-points, spin-polarised): from 17 s (2 steps) to 49 s (4 steps) on 16 vCPUs (AMD EPYC), summing to 2.4 min."]}}